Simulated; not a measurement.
{"formula": "Mg3Nb6O11", "space_group": "P-3m1", "property": "orbital make-up of the electronic states", "method": {"name": "r²SCAN, with Löwdin's projections of the states", "program": "our DFT code", "known_error": "In our tests on 61 crystals, our DFT code and VASP agreed within 0.05 eV on a centre and 1 point on a share nine times in ten, but another choice of orbitals often changes a share by 10 to 60% of itself, and typically moves a centre by 0.1 eV, or by 0.3 for an early metal's d and 0.7 for a metal's p."}, "notes": ["Our DFT code projects the states on free atoms' orbitals, made orthogonal by Löwdin's method, and our own script averages over energy, so counts and shares are approximate.", "A shell's centre is the mean energy of the middle 80% of its filled states, over all its element's atoms, and its marks are the means around their 10% and 90% points. Its count includes its share of the bonds, so a formally empty shell has one too.", "What a shell has below the lowest energy that is counted, as in the 2s bands of N, O and F, is left out, so its count can be short.", "Energies are from the valence-band top, and states are counted down to −12 eV. A shell may have gaps between its marks, so its centre is a mean and needn't be a level. Weight in a distant band can pull a mark far out, and the centre too.", "The shares of the highest filled and the lowest empty state are means over any states that are degenerate with them. Those within 0.3 eV can differ, since a flatter band nearby can outweigh that state.", "The rest of the states lies in shells that aren't named, such as most elements' outer s, or in no orbital, as between the atoms. Most metals' empty p shells aren't projected on, so their neighbours' counts and shares take in part of that weight."], "values": {"filled_shells": {"Nb 4d": {"electrons_per_atom": 3.3, "centre_eV": -3.25, "lower_mark_eV": -7.2, "upper_mark_eV": -0.4}, "O 2p": {"electrons_per_atom": 5.1, "centre_eV": -5.34, "lower_mark_eV": -7.2, "upper_mark_eV": -3.8}}, "shares_within_0.3_eV_of_the_valence_band_top_percent": {"Nb 4d": 72, "O 2p": 22, "the rest": 6}, "shares_within_0.3_eV_of_the_conduction_band_bottom_percent": {"Nb 4d": 73, "O 2p": 21, "the rest": 6}, "shares_of_the_highest_filled_state_percent": {"Nb 4d": 68, "O 2p": 26, "the rest": 6}, "shares_of_the_lowest_empty_state_percent": {"Nb 4d": 76, "O 2p": 17, "the rest": 8}}, "structure": {"cell": {"a": 6.049, "c": 7.467}, "sites": [["Mg", "1a", 0, 0, 0], ["Mg", "2d", "1/3", "2/3", 0.0764], ["Nb", "6i", 0.1544, 0.8456, 0.653], ["O", "2d", "1/3", "2/3", 0.8124], ["O", "3f", 0.5, 0, 0.5], ["O", "6i", 0.1559, 0.8441, 0.1733]], "relaxed_in": "r²SCAN", "starting_structure": "a measured one from the Crystallography Open Database"}, "ground_state": {"method": "r²SCAN", "program": "our DFT code", "energy_above_hull_meV_per_atom": 0, "magnetic_order": "none"}, "notes_on_the_results": {"notes": ["The remaining notes are on the crystal's structure and ground state.", "At its size, the gap in r²SCAN is typically 20 to 40% too narrow, by our tests, and can be under half the real one."]}, "run_times": {"this_property": ["Our DFT code, r²SCAN single point with density of states (20 atoms, 144 k-points, 968-point k-mesh for the density of states): 22 s on 16 vCPUs (Intel Xeon)."]}}